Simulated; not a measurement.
{"formula": "Li5MoO5", "space_group": "C2/m", "property": "Bader charges", "method": {"name": "r²SCAN+U (U = 2.7 eV on Mo), with Bader's analysis of the density", "program": "our DFT code", "known_error": "In our tests on over 100 crystals, our DFT code's and VASP's mean charges of an element differed by 0.01 e in the median, and by about 0.3 e at most, in perchlorates, where our DFT code's match a calculation with all the electrons."}, "notes": ["Sites are numbered by element in the order of the structure's list, and are given only where an element's atoms differ by 0.05 e or more.", "A Bader charge is not an oxidation state: in a salt it's usually smaller, and in an alloy it also counts how the atoms share the space.", "Our own script averages the atoms' charges, and gives any maximum of the density on a bond between two like atoms of a non-metal or metalloid to those atoms.", "The remaining notes are on the crystal's structure and ground state.", "The gap in r²SCAN+U may be too narrow, but a U on Mo or W can also open a gap in a crystal that is really a metal.", "r²SCAN+U can choose the wrong magnetic order, or give one to a crystal that really has none.", "A U can give moments to a compound with one d electron that really has none, as it does the metal SrVO₃, and VO₂, whose ions really pair."], "caution": "The crystal's structure or ground state is in some doubt; see the notes after the results.", "values": {"mean_charges_e": {"Li": 0.89, "Mo": 2.65, "O": -1.42}, "charges_of_unlike_sites_e": {"O1": -1.36, "O2": -1.5, "O3": -1.38}, "mean_basin_volumes_Å3": {"Li": 3.1, "Mo": 9.2, "O": 15.9}}, "structure": {"cell": {"a": 9.67, "b": 4.002, "c": 5.769, "beta": 110.9}, "sites": [["Li", "2a", 0, 0, 0], ["Li", "4i", 0.2892, 0, 0.1659], ["Li", "4i", 0.3148, 0, 0.6341], ["Mo", "2c", 0, 0, 0.5], ["O", "2d", 0, 0.5, 0.5], ["O", "4i", 0.1455, 0, 0.3217], ["O", "4i", 0.1575, 0, 0.8127]], "relaxed_in": "r²SCAN+U (U = 2.7 eV on Mo)", "starting_structure": "a calculated one from the Alexandria database"}, "ground_state": {"method": "r²SCAN+U", "program": "our DFT code", "energy_above_hull_meV_per_atom": 7, "magnetic_order": "antiferromagnetic"}, "notes_on_the_results": {"notes": ["The remaining notes are on the crystal's structure and ground state.", "Against the structure on which the magnetic orders were first compared, the lowest one's relaxation strains the crystal by up to 2.1% and shifts atoms by up to 0.06 Å."]}, "run_times": {"this_property": ["Our DFT code, r²SCAN+U single point with Bader charges (22 atoms, 210 k-points, spin-polarised): 37 s on 16 vCPUs (Intel Xeon)."]}}